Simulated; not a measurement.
{"formula": "BaLaBiNiO6", "space_group": "P1", "property": "lattice thermal conductivity", "of": {"temperature_K": 300}, "method": {"name": "the phonons' Boltzmann equation with three-phonon, four-phonon and isotope scattering but none by spins, and wave-like tunnelling between branches, on forces from r²SCAN+U", "program": "The DFT code, phono3py 4.13 and FourPhonon 1.3, with our own scripts for the force constants", "known_error": "In our test of r²SCAN near 300 K on 44 crystals that are bonded in three dimensions, it lay typically 13% above single crystals' measured values and 50% above polycrystals', and one in ten was off by a factor of 2. None of those was a metal or a magnet, or held hydrogen."}, "notes": ["The crystal is taken as perfectly ordered, and any mixing of its elements on one kind of site, as in a solid solution, would usually lower the conductivity, and greatly if their masses differ widely.", "The conductivity is a mean over directions, for the perfect lattice as it is at 0 K, whether or not that survives to this temperature.", "The force constants were fitted to the forces in 142 randomly displaced supercells, with Born charges found by perturbation theory with PBEsol+U, on the crystal as relaxed in that, with a U of 6.2 eV on Ni.", "The forces are those of the antiferromagnetic state that was calculated, at 0 K. Heat that the spins carry is left out, and so is their scattering of phonons. That scattering would lower the lattice's part, above all where the spins are disordered. In our test at 300 K, MnF₂, MnO and MnTe, and NiO and Fe₂O₃ with a U, came out at 0.7 to 1.4 times their measured conductivities, but Cr₂O₃ at 3.4 times.", "The strongest bonds set the cubic forces' share, which says little of a loosely held atom.", "The carriers' medians are weighted by the heat that each mode carries, and that of the free path needn't be the product of the other two. These medians follow whichever modes still carry the heat, so more scattering can raise them.", "Branches are counted from the lowest at each wavevector.", "The phonons' mesh has 1,089 wavevectors, and a listed mode's share of the heat is that of all its equivalent wavevectors together. The modes nearest Γ also stand for the longer waves that the mesh misses, so their shares, and those of the lowest frequencies, depend on the mesh.", "Tunnelling between branches is in the conductivity, and is left out of the shares of the heat and of the medians.", "An element's sites are numbered in the order in which the structure lists them.", "The heat capacity and the diffusivity too are the vibrations' alone.", "Wavevectors q are in the reciprocal axes of the conventional cell.", "The vibrations are calculated without spin–orbit coupling, which can shift them with such heavy atoms.", "The remaining notes are on the crystal's structure and ground state.", "In our tests on oxides of divalent Mn or Ni, the gap in r²SCAN with a U was mostly too narrow, by up to 1.8 eV.", "r²SCAN+U can choose the wrong magnetic order, or give one to a crystal that really has none."], "caution": "The crystal's structure or ground state is in some doubt; see the notes after the results.", "values": {"conductivity_W_per_m_K": 3.1, "conductivity_by_axis_W_per_m_K": {"a": 2.9, "b": 2.8, "c": 3.1}, "principal_conductivities_W_per_m_K": [2.6, 2.9, 3.8], "isotopically_pure_conductivity_W_per_m_K": 3.1, "conductivity_in_100_nm_grains_W_per_m_K": 2.1, "conductivity_by_axis_within_one_100_nm_grain_W_per_m_K": {"a": 1.9, "b": 1.9, "c": 2.0}, "frequency_below_which_heat_is_carried_in_100_nm_grains_cm-1": {"50%": 59, "90%": 202}, "percent_of_heat_by_the_lowest_three_branches_in_100_nm_grains": 75, "lattice_thermal_diffusivity_mm2_per_s": 1.2, "isochoric_heat_capacity_MJ_per_m3_K": 2.52, "heat_carriers": {"median_free_path_nm": 42, "median_speed_km_per_s": 2.6, "median_lifetime_ps": 13, "percent_of_heat_capacity_that_carries_half_the_heat": 0.38}, "frequency_below_which_heat_is_carried_cm-1": {"50%": 45, "90%": 142}, "percent_of_heat_by_frequency_cm-1": {"0 to 25": 14, "25 to 50": 40, "50 to 75": 24, "75 to 100": 7, "100 to 125": 3, "125 to 150": 3, "150 to 175": 2, "175 to 200": 1, "200 to 225": 1, "225 to 250": 1, "over 250": 5}, "percent_of_heat_by_branch": {"1": 18, "2": 31, "3": 35, "4": 1, "5": 2, "6": 1, "7 to 30": 12}, "modes_that_carry_the_most_heat": [{"branch": 3, "at": "q = (0, 1/11, 0)", "equivalent_wavevectors": 2, "frequency_cm-1": 34, "speed_km_per_s": 5.3, "lifetime_ps": 45, "percent_of_heat": 4.2}, {"branch": 3, "at": "q = (1/11, 0, −1/9)", "equivalent_wavevectors": 2, "frequency_cm-1": 40, "speed_km_per_s": 5.2, "lifetime_ps": 38, "percent_of_heat": 4.0}, {"branch": 3, "at": "q = (1/11, 0, 0)", "equivalent_wavevectors": 2, "frequency_cm-1": 33, "speed_km_per_s": 5.0, "lifetime_ps": 33, "percent_of_heat": 2.8}, {"branch": 3, "at": "q = (0, 1/11, −1/9)", "equivalent_wavevectors": 2, "frequency_cm-1": 38, "speed_km_per_s": 5.0, "lifetime_ps": 30, "percent_of_heat": 2.8}, {"branch": 2, "at": "q = (1/11, −1/11, 0)", "equivalent_wavevectors": 2, "frequency_cm-1": 22, "speed_km_per_s": 2.9, "lifetime_ps": 83, "percent_of_heat": 2.4}, {"branch": 3, "at": "q = (1/11, 1/11, −1/9)", "equivalent_wavevectors": 2, "frequency_cm-1": 38, "speed_km_per_s": 4.9, "lifetime_ps": 25, "percent_of_heat": 2.1}, {"branch": 2, "at": "q = (1/11, 0, −1/9)", "equivalent_wavevectors": 2, "frequency_cm-1": 21, "speed_km_per_s": 2.8, "lifetime_ps": 61, "percent_of_heat": 1.8}, {"branch": 2, "at": "q = (1/11, 1/11, −1/9)", "equivalent_wavevectors": 2, "frequency_cm-1": 21, "speed_km_per_s": 2.8, "lifetime_ps": 54, "percent_of_heat": 1.5}], "heat_capacity_weighted_anharmonic_linewidth_percent_of_frequency": 3.9, "cubic_forces_at_classical_thermal_displacements_percent_of_harmonic": 17, "four_phonon_percent_of_heat_carrying_phonons_scattering": 6, "tunnelling_percent_of_conductivity": 10}, "structure": {"cell": {"a": 5.783, "b": 5.785, "c": 5.802, "alpha": 119.53, "beta": 119.63, "gamma": 90.36}, "sites": [["Ba", "1a", 0, 0, 0], ["La", "1a", 0.4877, 0.5181, 0.0034], ["Bi", "1a", 0.7516, 0.2515, 0.5027], ["Ni", "1a", 0.2499, 0.7521, 0.5026], ["O", "1a", 0.0493, 0.4485, 0.4939], ["O", "1a", 0.0517, 0.5197, 0.0062], ["O", "1a", 0.4772, 0.9534, 0.9995], ["O", "1a", 0.4914, 0.0972, 0.5899], ["O", "1a", 0.5337, 0.5333, 0.4648], ["O", "1a", 0.9302, 0.9258, 0.462]], "relaxed_in": "r²SCAN+U (U = 2.4 eV on Ni)", "starting_structure": "a calculated one from the Alexandria database"}, "ground_state": {"method": "r²SCAN+U", "program": "dft", "energy_above_hull_meV_per_atom": 33, "magnetic_order": "antiferromagnetic"}, "notes_on_the_results": {"notes": ["The direction of the lowest principal value lies 32° from b.", "The conductivity would be 6% higher without four-phonon scattering, and unchanged in the relaxation-time approximation.", "Our own correction for the longest sound waves, which phono3py's mesh samples poorly, gives 15% of the conductivity.", "The grains' walls are taken to scatter every phonon. The conductivity in grains includes 0.31 W/(m K) of tunnelling, which was calculated again with the walls' scattering added to the modes' widths. The values by axis within one grain include tunnelling.", "Tunnelling isn't calculated again for the mean values without four-phonon scattering and with one isotope of each element, but is held at 0.31 W/(m K).", "By the fitted force constants, the lowest optical mode at Γ is 114 cm⁻¹, with 49% of its kinetic energy on La, 28% on O (13% on O1) and 20% on Ba; and the lowest mode of the waves that double the cell, at q = (1/2, 1/2, 1/2), is 35 cm⁻¹, with 58% of its kinetic energy on La, 29% on O and 10% on Ba. Under 40 cm⁻¹ the fit can be off by tens of cm⁻¹, and can hide a weak instability. A mode can be low because its atoms are heavy, so these shares needn't show which atom is held most loosely.", "A separate calculation of its harmonic spectrum, by frozen waves, found no imaginary mode at its own wavevectors.", "The remaining notes are on the crystal's structure and ground state.", "The crystal's relaxation began in space group Cm with 10 atoms in the primitive cell, and didn't keep that symmetry."]}, "run_times": {"this_property": ["Drawing of randomly displaced supercells: 4 s on 4 vCPUs (Intel Xeon).", "r²SCAN+U single point, 146 runs (spin-polarised): from 19 s (60 atoms, 2×2×2 k-mesh) to 2.0 min (100 atoms, 12 k-points) on 16 vCPUs, summing to 2.0 h.", "PBEsol+U single point (20 atoms, 36 k-points, spin-polarised): 30 s on 4 vCPUs (AMD EPYC).", "PBEsol+U single point (20 atoms, 150 k-points, spin-polarised): 28 s on 16 vCPUs (AMD EPYC).", "PBEsol+U relaxation (20 atoms, 36 k-points, spin-polarised, 5 steps): 17 s on 16 vCPUs (AMD EPYC).", "PBEsol+U single point with band energies, 2 runs (20 atoms, 150 k-points, spin-polarised): 36 s (bands at 29 k-points) and 64 s (bands at 131 k-points) on 16 vCPUs (AMD EPYC).", "PBEsol+U DFPT permittivity and Born charges with their ground state (20 atoms, 90 k-points, further k-points of its own for the field's response, spin-polarised): 2.3 min on 16 vCPUs (AMD EPYC).", "phono3py and FourPhonon, phonon Boltzmann transport with three-phonon scattering and randomly sampled four-phonon processes, after a fit of force constants to given forces (10 atoms, 1,089 three-phonon q-points): 16 min on 16 vCPUs (AMD EPYC).", "Together these used 37 vCPU-hours."]}}